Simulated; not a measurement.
{"material": "amorphous Ti₄₄Si₃₃Ta₂₃ oxide", "nominal_atomic_percent": {"O": 67.9, "Si": 10.59, "Ta": 7.38, "Ti": 14.13}, "how_its_cells_were_made": "The learned potential PET-MAD-S 1.6 cooled 6 melts of about 100 atoms (starting temperature 3600 to 4300 K) at 80 to 94 K/ps, with its pressure corrected to DFT's, to 45% of their starting temperature, and then to 300 K in a few ps. VASP, in r²SCAN+rVV10 without spin, then relaxed each glass's atoms and volume at 0 K. Springs kept the hot anions from pairing. So fast a quench leaves more disorder than a real glass has, and the composition may really crystallise or unmix.", "cell": "Number 3 of 6. One cell's values scatter about the glass's.", "atoms_in_the_cell": {"O": 67, "Si": 11, "Ta": 6, "Ti": 15}, "structure": {"method": "A learned potential's quench, last relaxed in r²SCAN+rVV10 by our DFT code.", "cubic_cell_side_angstrom": 10.853, "positions_angstrom": {"O": [[5.04, 6.65, 2.37], [10.43, 8.16, 4.73], [10.54, 9.5, 8.44], [9.32, 1.22, 9.28], [10.39, 6.73, 1.61], [3.97, 3.43, 4.74], [6.7, 4.42, 1.44], [10.2, 0.35, 0.97], [7.77, 7.1, 3.93], [0.25, 3.22, 9.51], [7.59, 0.8, 5.73], [2.7, 7.52, 9.16], [7.55, 10.51, 8.13], [3.46, 9.63, 10.31], [10.38, 5.24, 5.38], [4.11, 2.76, 2.23], [5.96, 1.87, 3.89], [5.06, 6.92, 10.22], [9.87, 2.06, 6.59], [2.15, 2.57, 0.32], [9.19, 8.97, 2.22], [8.11, 3.29, 5.05], [3.52, 0.96, 4.02], [5.5, 3.18, 9.08], [8.54, 9.43, 10.4], [9.22, 0.48, 3.63], [10.57, 3.13, 1.28], [7.25, 7.98, 8.54], [9.44, 4.73, 7.84], [3.61, 10.18, 5.97], [8.32, 2.1, 2.07], [4.75, 9.08, 1.96], [2.8, 2.05, 8.41], [8.78, 4.85, 2.76], [2.38, 7.03, 2.11], [2.73, 10.48, 8.2], [10.6, 2.74, 3.98], [5.87, 9.65, 10.0], [7.5, 2.61, 7.57], [1.02, 0.73, 3.32], [2.54, 9.35, 3.45], [5.02, 1.55, 6.98], [6.91, 5.41, 8.97], [6.34, 0.38, 1.56], [1.28, 5.09, 0.2], [1.07, 0.05, 9.98], [3.8, 5.34, 8.42], [0.73, 8.31, 10.63], [4.2, 4.26, 0.21], [3.62, 5.76, 5.87], [0.26, 10.49, 5.89], [1.45, 8.22, 7.16], [1.88, 1.78, 5.96], [9.75, 7.07, 7.21], [7.55, 7.01, 1.28], [7.1, 9.83, 3.78], [6.07, 9.5, 6.23], [4.34, 8.0, 7.38], [4.32, 1.48, 10.71], [4.47, 7.99, 4.71], [9.26, 6.73, 10.01], [5.9, 5.15, 4.32], [1.17, 5.57, 7.4], [5.58, 4.13, 6.66], [8.65, 9.31, 5.99], [3.11, 0.24, 1.61], [8.56, 3.67, 10.3]], "Si": [[10.48, 5.63, 6.94], [8.31, 2.19, 6.21], [4.4, 2.27, 3.72], [7.44, 10.22, 6.54], [2.5, 0.05, 3.11], [5.84, 2.82, 7.57], [3.75, 2.8, 0.68], [0.81, 3.56, 0.15], [4.76, 4.7, 5.38], [7.34, 9.4, 9.3], [4.6, 8.91, 6.02]], "Ta": [[7.29, 0.72, 3.18], [1.49, 9.09, 9.01], [4.75, 10.45, 0.77], [5.15, 5.02, 9.6], [8.72, 8.66, 3.97], [6.65, 5.92, 2.71]], "Ti": [[8.38, 3.73, 1.28], [3.26, 0.9, 6.83], [1.13, 6.81, 0.86], [9.06, 7.73, 0.8], [8.35, 6.46, 8.58], [10.63, 8.8, 6.42], [3.71, 7.95, 3.02], [10.29, 1.4, 2.36], [4.46, 8.26, 9.3], [2.7, 0.91, 9.67], [10.02, 10.69, 10.03], [9.43, 3.06, 8.89], [0.33, 1.32, 5.3], [2.77, 6.46, 7.36], [9.52, 4.14, 4.26]]}}, "density": {"method": "The volume that VASP's r²SCAN+rVV10 gave after the learned potential's quench.", "known_error": "It was 4% from the measured density (root mean square) in 45 oxide glasses and dense films.", "g_per_cm3": 4.14}, "thermal_conductivity": {"method": "Calculated by the harmonic theory of Allen and Feldman, in r²SCAN+rVV10 without spin, by our plane-wave PAW DFT code. That relaxed the cell's atoms again at its volume, to 0.003 eV/Å, and found its force constants by perturbation theory, at 500 eV and Γ. They were interpolated to 4×4×4 wavevectors, with the long-ranged forces of the Born charges. A mode's diffusivity sums its couplings to the others by the heat flux, and we gave that sum's delta function a Gaussian's standard deviation of 1.3 meV, which is four spacings of the lower half of the modes. The modes have Bose–Einstein statistics, and the structure is frozen at every temperature. Anharmonicity, the long free paths of sound waves, any electrons' heat and a film's interfaces are left out.", "known_error": "It usually reads low, and it failed its check on films. For about 55 bulk oxide glasses at room temperature, it gave a median 0.8 of the measured value, and 0.65 to 1.1 for eight in ten. About a quarter of those were measured as diffusivities, which we multiplied by our own heat capacities. For 19 oxide and nitride films the median was 0.8 too, but that range was 0.5 to 1.6, and it predicted the changes between one laboratory's films no better than assuming none. In–Zn and In–Ga–Zn oxides read 0.45 to 0.75, and no oxide of Hf or Zr could be checked. Other temperatures are nearly unchecked, and the cold values can be much lower still, as Si₃N₄'s was at 100 K.", "at_300_k_w_per_m_k": 0.844, "along_x_y_and_z_at_300_k_w_per_m_k": [0.881, 0.8, 0.851], "by_temperature_w_per_m_k": {"100 K": 0.404, "150 K": 0.569, "200 K": 0.688, "250 K": 0.777, "300 K": 0.844, "400 K": 0.935, "500 K": 0.99, "600 K": 1.03}}, "dielectric_response": {"method": "Perturbation theory in r²SCAN+rVV10 by our DFT code, on a shifted 2×2×2 mesh, with the ions' part from the harmonic modes at Γ. One soft mode can dominate that part in a cell.", "known_error": "These weren't themselves checked against measurements. In 356 oxide cells both constants were a median 2% above those of a method in VASP, whose static constant erred by about 25% against measured oxides. That one was 1.6 to 1.8 times too high for five of nine films with much La or Zr, and only 0.4 to 0.6 of the four highest measured constants, those of Nb₂O₅, SrTa₂O₆, LaLuO₃ and a bismuth borate.", "electronic_dielectric_constant": 3.83, "static_dielectric_constant": 13.4, "mean_born_charges_e": {"O": -2.21, "Si": 3.8, "Ta": 5.89, "Ti": 4.73}}, "run_times": ["r²SCAN+rVV10 relaxation, perturbation theory with a field and Allen–Feldman sums in our DFT code (99 atoms): 468 s on 16 vCPUs (AMD EPYC)."]}